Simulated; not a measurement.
{"formula": "C26H26F2O2Ti", "space_group": "C2", "property": "refractive index and optical absorption", "method": {"name": "r²SCAN+rVV10 by independent particles, moved to HSE06's gap, without excitons, local fields, phonons or spin–orbit coupling", "program": "dft", "known_error": "In our tests on three crystals of molecules or rare-gas atoms the refractive index was 6 to 9% too high, partly because their relaxed cells are denser than the measured ones."}, "notes": ["The onsets rest on HSE06's gap, which is too narrow in such crystals, and leave out excitons, which lower a real edge and so take back much of that error, or reverse it. In our two tests, that gap lay 0.3 and 0.4 eV above the measured edge of absorption.", "Coordinates of k are in the reciprocal axes of the conventional cell.", "The remaining notes are on the crystal's structure and ground state.", "In a crystal of molecules, the gap in r²SCAN+rVV10 was typically 35 to 45% narrower than by G₀W₀ in our tests."], "values": {"refractive_index_at_long_wavelengths": 1.77, "electronic_permittivity": 3.12, "refractive_index_at_589_nm": 1.81, "refractive_index_at_589_nm_by_polarisation": {"at 44° from a": 1.74, "along b": 1.78, "at 45° from c": 1.9}, "birefringence_at_long_wavelengths": 0.134, "birefringence_at_589_nm": 0.152, "abbe_number": 26, "onset_of_direct_absorption_at_1_per_μm_eV": 3.83, "onset_above_band_gap_eV": 0.08, "onset_of_direct_absorption_at_10_per_μm_eV": 5.05, "direct_absorption_at_589_nm_per_μm": 0, "efficiency_of_an_ideal_solar_cell_0.5_μm_thick_by_direct_absorption_percent": 0.2}, "structure": {"cell": {"a": 20.609, "b": 5.613, "c": 8.891, "beta": 91.21}, "sites": [["Ti", "2a", 0, -0.0019, 0], ["H", "4c", 0.049, 0.5791, 0.8097], ["H", "4c", 0.0528, 0.0816, 0.5335], ["H", "4c", 0.0586, 0.2285, 0.2818], ["H", "4c", 0.068, 0.5332, 0.0702], ["H", "4c", 0.0866, 0.194, 0.7016], ["H", "4c", 0.0786, 0.6529, 0.4573], ["H", "4c", 0.1354, 0.9372, 0.1298], ["H", "4c", 0.1675, 0.3541, 0.4469], ["H", "4c", 0.1653, 0.3716, 0.0202], ["H", "4c", 0.1814, 1.0236, 0.8085], ["H", "4c", 0.2071, 0.5761, 0.1425], ["H", "4c", 0.236, 0.8917, 0.384], ["H", "4c", 0.2508, 0.4102, 0.0065], ["C", "4c", 0.0107, 0.7104, 0.804], ["C", "4c", 0.0134, 0.9323, 0.7297], ["C", "4c", 0.0466, 0.0489, 0.2472], ["C", "4c", 0.0518, 0.6858, 0.1327], ["C", "4c", 0.0699, 0.0306, 0.6464], ["C", "4c", 0.0871, 0.8942, 0.1659], ["C", "4c", 0.1207, 0.668, 0.532], ["C", "4c", 0.1247, 0.8557, 0.6343], ["C", "4c", 0.1705, 0.5007, 0.5263], ["C", "4c", 0.1789, 0.8754, 0.7305], ["C", "4c", 0.2101, 0.4053, 0.0835], ["C", "4c", 0.2245, 0.519, 0.6213], ["C", "4c", 0.2286, 0.7075, 0.7236], ["O", "4c", 0.2166, 0.2145, 0.188], ["F", "4c", 0.063, 0.2166, 0.9461]], "relaxed_in": "r²SCAN+rVV10", "starting_structure": "a measured one from the Crystallography Open Database"}, "ground_state": {"method": "r²SCAN+rVV10", "program": "dft", "energy_above_hull_meV_per_atom": 191, "magnetic_order": "none"}, "notes_on_the_results": {"notes": ["Every transition is moved up by 1.10 eV, which makes the least direct gap 3.83 eV, as in HSE06. The band gap in HSE06 is 3.75 eV, and without phonons nothing is absorbed between the two.", "The transition across r²SCAN+rVV10's least direct gap, at the zone-boundary point k = (1, 0, −0.5), is weak: its Kane energy 2|p|²/m is 0.04 eV, as a mean over polarisations. The first transition at that point whose mean Kane energy is 1 eV or more lies 1.65 eV higher.", "Some polarisation reaches 1 per μm at 3.83 eV, and at 4.85 eV all of them do, a spread of 1.02 eV. The first polarisation lies at 13° from a and the last along b, 90° apart. In between, the strongest absorption falls back to 0.00 per μm, at 4.45 eV.", "Up to 11 eV, the mean ε₂, smoothed by 0.1 eV, has peaks of 4.6 at 5.7 eV, 4.1 at 6.4 eV and 2.7 at 8.0 eV."]}, "run_times": {"this_property": ["HSE06 single point with band energies (57 atoms, 25 k-points, bands at 5 k-points): 61 s on 16 vCPUs (AMD EPYC).", "r²SCAN+rVV10 single point with independent-particle optics (57 atoms, 36 k-points, 18-point k-mesh for the optics, 219 bands, k·p interpolation between the k-points): 38 s on 16 vCPUs (AMD EPYC).", "r²SCAN+rVV10 single point with independent-particle optics (57 atoms, 36 k-points, 1 k-point for the optics, 83 empty bands): 43 s on 16 vCPUs (AMD EPYC).", "Together these used 38 vCPU-minutes."]}}